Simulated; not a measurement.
{"formula": "BaCl2", "space_group": "P-62m", "property": "refractive index and optical absorption", "method": {"name": "r²SCAN+rVV10 by independent particles, moved to HSE06's gap, without excitons, local fields, phonons or spin–orbit coupling", "program": "dft", "known_error": "In our tests on 54 crystals with direct gaps over 1.2 eV, it missed the refractive index measured below the gap by 3% on average, while Abbe numbers were about a quarter too high, and absorption near the edge was often only half the measured."}, "notes": ["The onsets rest on HSE06's gap, which is too narrow in such halides, and leave out excitons, which lower a real edge and so take back part of that error. In our tests on five, that gap lay from 1.5 eV under the measured edge of absorption to 0.3 above it.", "The remaining notes are on the crystal's structure and ground state.", "The gap of a halide in r²SCAN+rVV10 is typically 25 to 35% too narrow, by our tests."], "caution": "Some of these results are doubtful; see the notes after them.", "structure": {"cell": {"a": 8.052, "c": 4.613}, "sites": [["Ba", "1a", 0, 0, 0], ["Ba", "2d", "1/3", "2/3", 0.5], ["Cl", "3f", 0.4109, 0, 0], ["Cl", "3g", 0.7439, 0, 0.5]], "relaxed_in": "r²SCAN+rVV10", "starting_structure": "a calculated one from the Materials Project"}, "values": {"refractive_index_at_long_wavelengths": 1.78, "electronic_permittivity": 3.17, "refractive_index_at_589_nm": 1.81, "refractive_index_at_589_nm_by_polarisation": {"across c": 1.81, "along c": 1.79}, "birefringence_at_long_wavelengths": 0.016, "birefringence_at_589_nm": 0.017, "abbe_number": 46, "onset_of_direct_absorption_at_1_per_μm_eV": 6.63, "onset_above_band_gap_eV": 0.79, "onset_of_direct_absorption_at_10_per_μm_eV": 7.34, "direct_absorption_at_589_nm_per_μm": 0, "efficiency_of_an_ideal_solar_cell_0.5_μm_thick_by_direct_absorption_percent": 0.0}, "measured": ["Measured on BaCl2 (α, Pnma): refractive index 1.73 (at 589 nm).", "Measured on BaCl2 (monoclinic): refractive index 1.736 (at 589 nm).", "Measured on BaCl2 (monoclinic): refractive index 1.7361 (single value).", "Measured on BaCl2 (α, Pnma): refractive index 1.736.", "Measured on BaCl2 (monoclinic): refractive index 1.7361 (anisotropic crystal)."], "ground_state": {"method": "r²SCAN+rVV10", "program": "dft", "energy_above_hull_meV_per_atom": 0, "magnetic_order": "none"}, "notes_on_the_results": {"notes": ["Every transition is moved up by 0.84 eV, which makes the least direct gap 5.84 eV, as in HSE06. That is also its band gap.", "The transition across r²SCAN+rVV10's least direct gap, at Γ, is weak: its Kane energy 2|p|²/m is 0.37 eV, as a mean over polarisations (0.46 across c and 0.20 along c). That is summed over the 3 transitions within about 0.03 eV of the lowest. The first transition at that point whose mean Kane energy is 1 eV or more lies 0.85 eV higher.", "Direct absorption that is under 1 per μm, but can still matter in a thick piece, begins at the least direct gap of 5.84 eV.", "Some polarisation reaches 1 per μm at 6.56 eV, and at 7.01 eV all of them do, a spread of 0.45 eV. By axis, it is first reached at 6.56 eV across c and 7.01 eV along c.", "Up to 13 eV, the mean ε₂, smoothed by 0.1 eV, has peaks of 6.7 at 9.0 eV and 3.1 at 11.9 eV.", "Spin–orbit coupling, which is left out, narrows the band gap by 0.06 eV, and may move the onsets by as much."]}, "run_times": {"this_property": ["HSE06 single point with band energies (9 atoms, 36 k-points, bands at 2 k-points): 17 s on 16 vCPUs (AMD EPYC).", "r²SCAN+rVV10 single point with independent-particle optics (9 atoms, 96 k-points, 98 bands, k·p interpolation between the k-points): 38 s on 4 vCPUs (AMD EPYC).", "r²SCAN+rVV10 single point with independent-particle optics (9 atoms, 96 k-points, 1 k-point for the optics, 41 empty bands): 24 s on 4 vCPUs (AMD EPYC).", "Together these used 8.7 vCPU-minutes."]}}